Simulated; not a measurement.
{"formula": "CaB3O3(OH)5·4H2O", "space_group": "P2_1/c", "property": "relaxed structure and ground state", "method": {"name": "AM05", "program": "VASP 6.6.1", "in_general": "The crystal is relaxed with density functional theory in VASP, a plane-wave PAW code, using AM05, a GGA functional, with spin. DFT starts from a learned potential's guess (PET-MAD or PET-OMat) where that lies near the starting structure, and from the starting structure too where the guess goes far. A few collinear magnetic orders are tried wherever a moment survives, and the relaxation keeps the starting symmetry unless such an order lowers it. All this is at 0 K, for perfectly ordered crystals, without zero-point energy, spin–orbit coupling, a Hubbard U or long-range dispersion forces. VASP gives the energies, forces and stresses, and our own optimiser moves the atoms and the cell, with the stress corrected for the finite cutoff."}, "structure": {"cell": {"a": 8.215, "b": 11.559, "c": 10.97, "beta": 113.45}, "sites": [["Ca", "4e", 0.1543, 0.141, 0.0183], ["H", "4e", 0.0439, 0.6968, 0.7936], ["H", "4e", 0.1821, 0.718, 0.0224], ["H", "4e", 0.1981, 0.056, 0.4179], ["H", "4e", 0.1783, 0.1013, 0.5911], ["H", "4e", 0.2898, 0.1004, 0.2876], ["H", "4e", 0.3285, 0.6079, 0.6459], ["H", "4e", 0.3448, 0.5881, 0.8466], ["H", "4e", 0.3653, 0.1434, 0.5919], ["H", "4e", 0.2795, 0.1019, 0.8237], ["H", "4e", 0.3698, 0.7231, 0.8367], ["H", "4e", 0.3478, 0.2341, 0.3028], ["H", "4e", 0.4411, 0.6394, 0.1884], ["H", "4e", 0.5174, 0.6142, 0.5757], ["B", "4e", 0.0149, 0.5245, 0.7456], ["B", "4e", 0.1845, 0.6198, 0.4375], ["B", "4e", 0.2322, 0.5871, 0.228], ["O", "4e", 0.013, 0.6475, 0.7139], ["O", "4e", 0.0404, 0.5349, 0.3829], ["O", "4e", 0.1125, 0.003, 0.6905], ["O", "4e", 0.1, 0.7259, 0.4587], ["O", "4e", 0.1945, 0.4888, 0.8383], ["O", "4e", 0.2314, 0.1498, 0.5414], ["O", "4e", 0.2721, 0.6444, 0.345], ["O", "4e", 0.3126, 0.6144, 0.1431], ["O", "4e", 0.3217, 0.5723, 0.5616], ["O", "4e", 0.3475, 0.1626, 0.2504], ["O", "4e", 0.359, 0.1486, 0.899], ["O", "4e", 0.4205, 0.6472, 0.8261]], "relaxed_in": "AM05", "starting_structure": "one from the Crystallography Open Database (Clark, Acta Crystallographica, 1959, doi:10.1107/S0365110X59000457), to which we added H by geometry", "before_relaxation": {"space_group": "P2_1/c", "cell": {"a": 8.405, "b": 12.06, "c": 10.63, "beta": 114}, "sites": [["Ca", "4e", 0.16, 0.129, 0.022], ["H", "4e", 0.0565, 0.7186, 0.7778], ["H", "4e", 0.154, 0.7328, 0.0218], ["H", "4e", 0.2016, 0.0012, 0.4505], ["H", "4e", 0.2063, 0.1214, 0.6147], ["H", "4e", 0.2621, 0.113, 0.2819], ["H", "4e", 0.3215, 0.5918, 0.6401], ["H", "4e", 0.3351, 0.6268, 0.8426], ["H", "4e", 0.3404, 0.1774, 0.5594], ["H", "4e", 0.3449, 0.0835, 0.882], ["H", "4e", 0.3817, 0.7485, 0.8033], ["H", "4e", 0.3879, 0.2204, 0.3163], ["H", "4e", 0.4121, 0.5927, 0.134], ["H", "4e", 0.4874, 0.6446, 0.5036], ["B", "4e", 0.024, 0.533, 0.768], ["B", "4e", 0.165, 0.608, 0.427], ["B", "4e", 0.211, 0.578, 0.206], ["O", "4e", 0.01, 0.652, 0.72], ["O", "4e", 0.018, 0.532, 0.361], ["O", "4e", 0.081, 0.01, 0.664], ["O", "4e", 0.088, 0.708, 0.457], ["O", "4e", 0.213, 0.514, 0.863], ["O", "4e", 0.216, 0.166, 0.54], ["O", "4e", 0.248, 0.631, 0.326], ["O", "4e", 0.29, 0.601, 0.123], ["O", "4e", 0.296, 0.56, 0.548], ["O", "4e", 0.356, 0.15, 0.264], ["O", "4e", 0.385, 0.149, 0.943], ["O", "4e", 0.414, 0.669, 0.812]]}}, "values": {"volume_Å3_per_atom": 8.24, "density_g_per_cm3": 1.93, "band_gap_eV": 5.54, "least_direct_gap_eV": 5.54, "magnetic_order": "none"}, "notes_on_the_results": {"notes": ["Relaxed CaB₃O₃(OH)₅·4H₂O: space group P2_1/c, 116 atoms in the primitive cell, 8.24 Å³ per atom, 1.93 g/cm³", "Neighbours: Ca has 8 O at 2.37 to 2.77 Å. H1, H2, H4, H6 and H9 have 1 O at 0.99 to 1.00 Å, and face 1 O at 1.79 to 1.93 Å (O–H···O 159 to 174°). H3, H5, H7, H8, H10, H11, H12 and H13 have 1 O at 1.00 to 1.03 Å, and face 1 O at 1.53 to 1.75 Å (O–H···O 165 to 177°). B1 and B2 have 4 O at 1.46 to 1.49 Å. B3 has 3 O (1 at 1.36 and 2 at 1.38 Å). O1 and O4 have 1 H at 0.99 Å, 1 B at 1.46 to 1.47 Å and 1 Ca at 2.37 to 2.41 Å. O2 has 2 B at 1.47 Å (126° apart) and 2 Ca at 2.47 and 2.57 Å. O3 and O7 have 2 B at 1.36 to 1.49 Å (122 to 123° apart). O5 and O8 have 1 H at 1.01 Å and 1 B at 1.38 to 1.48 Å. O6, O10 and O11 have 2 H at 0.99 to 1.03 Å (104 to 106° apart) and 1 Ca at 2.42 to 2.51 Å. O9 has 1 H at 0.99 Å, 1 B at 1.49 Å and 1 Ca at 2.77 Å. O12 has 2 H at 1.00 and 1.01 Å (104° apart). The shortest Ca–B distance is 2.99 Å.", "The strongest bonds, judged by their lengths, form separate Ca₂H₂₂B₆O₂₂ and H₂O groups, and the shortest contact between those is H–O at 1.62 Å. That joins two of one kind of part, and not parts of different kinds. Between atoms other than H it is O–O at 2.62 Å.", "DFT ends in this structure from the starting structure. From a learned potential's guess it ends with 104 of the 116 atoms over 0.15 Å from their places here, by up to 1.10 Å for H, in a cell that is strained by up to 5%. That is 57 meV higher for all 116 atoms together, though on another k-mesh.", "Elemental O couldn't be calculated in AM05, so there is no formation energy.", "Magnetism: no moments survive from a start with parallel spins.", "Band gap (AM05): 5.54 eV, direct, at Γ."]}, "run_times": {"this_calculation": ["The learned potential PET-MAD, first guess at the structure, which DFT may not use (116 atoms): 77 s on 4 vCPUs (AMD EPYC).", "VASP, AM05 single point, 2 runs (116 atoms, 6 k-points, spin-polarised, light settings): 15 min to 3.1 h each on 32 vCPUs (AMD EPYC).", "The learned potential PET-OMat, finite-difference Hessian to precondition DFT's relaxation, 6 runs (116 atoms): 45 to 94 s each on 4 vCPUs, summing to 6.7 min.", "VASP, AM05 relaxation, 5 runs (116 atoms): from 31 min (4 k-points, 3 steps) to 1.7 h (24 k-points, 3 steps) on 32 vCPUs (AMD EPYC), summing to 5.9 h.", "VASP, AM05 relaxation, unconverged (116 atoms, 4 k-points, 26 steps): 3.8 h on 32 vCPUs (AMD EPYC).", "VASP, AM05 single point with band energies (116 atoms, 12 k-points, bands at 60 k-points): 68 min on 32 vCPUs (AMD EPYC).", "Together these used 456 vCPU-hours."]}}